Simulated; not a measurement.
{"formula": "BiGaTi2S6", "space_group": "P2_1/m", "property": "Bader charges", "method": {"name": "r²SCAN, with Bader's analysis of the density", "program": "our DFT code", "known_error": "In our tests on over 100 crystals, our DFT code's and VASP's mean charges of an element differed by 0.01 e in the median, and by about 0.3 e at most, in perchlorates, where our DFT code's match a calculation with all the electrons."}, "notes": ["Sites are numbered by element in the order of the structure's list, and are given only where an element's atoms differ by 0.05 e or more.", "A Bader charge is not an oxidation state: in a salt it's usually smaller, and in an alloy it also counts how the atoms share the space.", "Our own script averages the atoms' charges, and gives any maximum of the density on a bond between two like atoms of a non-metal or metalloid to those atoms.", "Electrons between the atoms, as in an electride, count as an atom's unless the density has a maximum there.", "The values leave out spin–orbit coupling.", "The remaining notes are on the crystal's structure and ground state.", "r²SCAN can give a metal moments that are too large, or that the real one lacks, and can choose the wrong order."], "caution": "The crystal's structure or ground state is in some doubt; see the notes after the results.", "structure": {"cell": {"a": 11.09, "b": 3.654, "c": 11.693, "beta": 114.47}, "sites": [["Bi", "2e", 0.0782, 0.25, 0.3639], ["Ga", "2e", 0.6564, 0.25, 0.8929], ["Ti", "2e", 0.2461, 0.25, 0.7699], ["Ti", "2e", 0.4577, 0.25, 0.3755], ["S", "2e", 0.0394, 0.25, 0.8064], ["S", "2e", 0.2509, 0.25, 0.1562], ["S", "2e", 0.4524, 0.25, 0.7212], ["S", "2e", 0.6523, 0.25, 0.0839], ["S", "2e", 0.6541, 0.25, 0.5662], ["S", "2e", 0.8552, 0.25, 0.3943]], "relaxed_in": "r²SCAN", "starting_structure": "a calculated one from the Open Quantum Materials Database"}, "values": {"mean_charges_e": {"Bi": 1.34, "Ga": 1.32, "Ti": 1.73, "S": -1.02}, "charges_of_unlike_sites_e": {"S1": -0.84, "S2": -0.95, "S3": -1.1, "S4": -1.01, "S5": -1.16, "S6": -1.05}, "mean_basin_volumes_Å3": {"Bi": 22.1, "Ga": 12.6, "Ti": 9.9, "S": 26.5}}, "ground_state": {"method": "r²SCAN", "program": "our DFT code", "energy_above_hull_meV_per_atom": 64, "magnetic_order": "ferromagnetic", "kind_of_order_is_decided_in_this_method": false}, "notes_on_the_results": {"notes": ["The remaining notes are on the crystal's structure and ground state.", "The magnetic order is undecided, since the lowest states are too close to rank with confidence.", "The ground state's bands, in r²SCAN, touch or overlap only slightly, and that functional can close a real gap."]}, "run_times": {"this_property": ["Our DFT code, r²SCAN single point with Bader charges (20 atoms, 256 k-points, spin-polarised): 1.9 min on 16 vCPUs (AMD EPYC)."]}}